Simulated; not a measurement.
{"formula": "La2SiO4(CN2)", "space_group": "P2_1/c", "property": "electronic permittivity and Born charges", "method": {"name": "HSE06 perturbation theory, with the ions held, on the structure from r²SCAN", "program": "dft", "known_error": "In our tests of HSE06 on 19 crystals without moments, the electronic permittivity was typically 2% from the measured one, and at worst 35% too low."}, "notes": ["The indices and the reflectance, at normal incidence, hold well below the gap and above the vibrations, and the polarisability is by Clausius and Mossotti's relation. A single permittivity is a mean over directions, and the single index and the reflectance follow from the mean electronic permittivity. The principal indices are listed lowest first, and the birefringence is their spread.", "Tensors have x along a and y in the plane of a and b, and a Born tensor is that of the atom at its site's listed position, with a row for each direction of the field. An element's sites are numbered in the structure's order.", "The structure's stability wasn't tested in HSE06.", "The remaining notes are on the crystal's structure and ground state.", "The gap in r²SCAN is typically 20 to 30% too narrow, by our tests."], "values": {"electronic_permittivity": 3.69, "refractive_index": 1.92, "principal_refractive_indices": [1.851, 1.915, 1.996], "birefringence": 0.146, "reflectance_below_the_gap": 0.1, "electronic_polarisability_Å3_per_formula_unit": 15.2, "electronic_permittivity_tensor": [[3.85, 0, -0.24], [0, 3.67, 0], [-0.24, 0, 3.56]], "born_charges_e": [{"site": "La1", "mean": 4.18, "tensor": [[4.19, -0.22, 0.18], [0.29, 4.01, 0], [-0.23, 0.16, 4.33]]}, {"site": "La2", "mean": 4.12, "tensor": [[4.17, 0.44, -0.03], [0.14, 4.15, 0.47], [0.23, -0.01, 4.04]]}, {"site": "Si", "mean": 2.93, "tensor": [[3.15, -0.26, -0.01], [-0.2, 2.89, 0.1], [-0.17, 0.05, 2.76]]}, {"site": "C", "mean": 1.7, "tensor": [[2.47, -2.07, -1.82], [-1.93, 1.61, 1.4], [-1.52, 1.26, 1.02]]}, {"site": "O1", "mean": -2.2, "tensor": [[-2.07, -0.09, 0.28], [-0.05, -2.04, 0.09], [0.43, 0.17, -2.48]]}, {"site": "O2", "mean": -2.13, "tensor": [[-2.29, 0.02, 0.11], [0.07, -2.06, 0.05], [0.12, 0.15, -2.03]]}, {"site": "O3", "mean": -2.09, "tensor": [[-2.28, 0.1, 0.05], [0.03, -1.91, 0.15], [0.04, 0.11, -2.1]]}, {"site": "O4", "mean": -2.05, "tensor": [[-1.98, 0.35, -0.41], [0.22, -2.18, 0.53], [-0.33, 0.46, -1.98]]}, {"site": "N1", "mean": -2.18, "tensor": [[-2.63, 0.8, 0.78], [0.82, -2.27, -0.42], [0.72, -0.39, -1.65]]}, {"site": "N2", "mean": -2.28, "tensor": [[-2.72, -0.9, 0.87], [-0.9, -2.2, 0.57], [0.71, 0.46, -1.91]]}]}, "structure": {"cell": {"a": 6.521, "b": 12.83, "c": 6.663, "beta": 105.29}, "sites": [["La", "4e", 0.0296, 0.1455, 0.3288], ["La", "4e", 0.4128, 0.5987, 0.7188], ["Si", "4e", 0.0919, 0.0994, 0.811], ["C", "4e", 0.4736, 0.6524, 0.2337], ["O", "4e", 0.0246, 0.6656, 0.5425], ["O", "4e", 0.1062, 0.5517, 0.8704], ["O", "4e", 0.222, 0.18, 0.7022], ["O", "4e", 0.2536, 0.007, 0.9122], ["N", "4e", 0.3708, 0.7048, 0.3266], ["N", "4e", 0.4261, 0.0982, 0.3593]], "relaxed_in": "r²SCAN", "starting_structure": "a calculated one from the Materials Project"}, "ground_state": {"method": "r²SCAN", "program": "dft", "energy_above_hull_meV_per_atom": 0, "magnetic_order": "none"}, "run_times": {"this_property": ["HSE06 single point (40 atoms, 6 k-points): 48 s on 16 vCPUs (Intel Xeon).", "HSE06 DFPT permittivity and Born charges with their ground state (40 atoms, 6 k-points, further k-points of its own for the field's response): 6.3 min on 16 vCPUs (Intel Xeon).", "Together these used 1.9 vCPU-hours."]}}